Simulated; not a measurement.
{"formula": "C22H32N8O10PtS4", "space_group": "P-1", "property": "relaxed structure and formation energy", "method": {"name": "r²SCAN+rVV10", "program": "dft", "known_error": "On molecular and organic crystals with hydrogen in our tests, none with a Hubbard U, it put 14 formation energies 0.1 eV per atom below their measured enthalpies, and made volumes 5% too small, on average. Its competing phases and elements may have used any of our builds. Put on one zero, their energies agreed within 0.13 meV per atom in nine of ten, but about one magnetic run in fifty ended in another state."}, "notes": ["The values with spin–orbit coupling rest on a further run, with no atom moved. All the others leave it out.", "The hull is built from a list of measured and predicted phases of these elements, in the same method. Most of those were relaxed by a learned potential and then loosely by DFT, which in a few left the potential's cell as it was.", "In our tests the cohesive energies of 22 transition metals missed by 0.4 eV per atom on average, and a compound carries its elements' errors in proportion.", "The formation energy leaves out zero-point energy, which matters with so much hydrogen, and in our tests those of compounds rich in N–H bonds lay 0.06 to 0.19 eV per atom below their measured enthalpies.", "The cohesive energy is relative to free atoms, and not to free molecules.", "An organic compound can lie far above the hull and still keep, since its bonds change only over high barriers.", "The groups are judged by their atoms' distances, and leave out bonds to metals.", "A label such as N1 counts that element's sites, in the structure's order.", "The formation energy is relative to N₂ molecules, H₂ molecules, fcc Pt, graphite, O₂ molecules and orthorhombic S₈.", "Our list of phases has no other structure of this formula, so none was compared.", "With spin–orbit coupling a gap in r²SCAN+rVV10 is usually too narrow, so it needn't be nearer the real one than the gap without."], "caution": "Some of these results are doubtful; see the notes after them.", "values": {"formation_energy_eV_per_atom": -0.342, "energy_above_hull_meV_per_atom": 202, "cohesive_energy_eV_per_atom": 4.62, "band_gap_eV": 1.17, "gap_is_direct": true, "least_direct_gap_eV": 1.17, "density_g_per_cm3": 2.0, "volume_Å3_per_atom": 9.6, "magnetic_order": "none", "formation_energy_with_spin_orbit_eV_per_atom": -0.341, "band_gap_with_spin_orbit_eV": 1.06, "least_direct_gap_with_spin_orbit_eV": 1.08, "covalent_groups_of_non_metals_per_formula_unit": {"C4H6N2S": 4, "H2O": 4, "C6O6": 1}, "dimensions_of_bonding": 0, "is_polar": false, "nearest_neighbours_Å": {"H–O": 0.97, "N–H": 1.02, "H–C": 1.07, "C–O": 1.23, "N–C": 1.35, "C–S": 1.71, "Pt–S": 2.32}, "neighbours": {"N1 and N4": "3 C at 1.35 to 1.45 Å", "N2 and N3": "1 H at 1.02 to 1.03 Å and 2 C at 1.35 to 1.38 Å (C–N–C 110°)", "H1, H2, H3, H5, H9, H11, H12, H14, H15 and H16": "1 C at 1.07 to 1.09 Å", "H4 and H7": "1 N at 1.02 to 1.03 Å, facing 1 O at 1.88 to 1.93 Å (N–H···O 151 to 163°)", "H6 and H8": "1 O at 0.97 to 0.98 Å, facing 1 O at 1.89 to 1.94 Å (O–H···O 145 to 156°)", "H10 and H13": "1 O at 0.98 Å, facing 1 O at 1.74 to 1.75 Å (O–H···O 165 to 166°)", "Pt": "4 S (2 at 2.32 and 2 at 2.33 Å) [PtS₄ square, angles 82 to 98°]", "C1, C4 and C5": "1 O at 1.23 to 1.25 Å and 2 C at 1.47 to 1.48 Å", "C2 and C10": "3 H at 1.09 Å and 1 N at 1.45 Å", "C3 and C8": "2 N at 1.35 to 1.36 Å (106° apart) and 1 S at 1.71 to 1.72 Å", "C6, C7, C9 and C11": "1 H at 1.07 to 1.08 Å, 1 C at 1.35 to 1.36 Å and 1 N at 1.37 to 1.38 Å (C–C–N 107°)", "O1, O2 and O3": "1 C at 1.23 to 1.25 Å", "O4 and O5": "2 H at 0.97 to 0.98 Å (106 to 109° apart)", "S1 and S2": "1 C at 1.71 to 1.72 Å and 1 Pt at 2.32 to 2.33 Å (C–S–Pt 107 to 111°)"}, "lowest_mixture_of_other_formulas": [{"formula": "C", "share_of_atoms": 0.26}, {"formula": "(NH4)2CO3·H2O", "space_group": "Pnma", "share_of_atoms": 0.221, "formation_energy_eV_per_atom": -0.855, "structure_is_from": "OQMD"}, {"formula": "(NH4)2SO4", "space_group": "Pna2_1", "share_of_atoms": 0.195, "formation_energy_eV_per_atom": -0.92, "structure_is_from": "the Materials Project"}, {"formula": "(NH4)2S", "space_group": "Fm-3m", "share_of_atoms": 0.143, "formation_energy_eV_per_atom": -0.377, "structure_is_from": "OQMD"}, {"formula": "NH4CH2O2N", "space_group": "Ibam", "share_of_atoms": 0.143, "formation_energy_eV_per_atom": -0.731, "structure_is_from": "the Materials Project"}, {"formula": "PtS2", "space_group": "P-3m1", "share_of_atoms": 0.039, "formation_energy_eV_per_atom": -0.444, "structure_is_from": "the Materials Project"}], "energy_above_that_mixture_meV_per_atom": 202}, "structure": {"cell": {"a": 8.844, "b": 9, "c": 10.162, "alpha": 71.55, "beta": 89.83, "gamma": 75.12}, "sites": [["N", "2i", 0.0924, 0.1316, 0.6], ["N", "2i", 0.1804, 0.8726, 0.6443], ["N", "2i", 0.3695, 0.8036, 0.9331], ["N", "2i", 0.474, 0.994, 0.8189], ["H", "2i", 0.0759, 0.3668, 0.5977], ["H", "2i", 0.0847, 0.6558, 0.4919], ["H", "2i", 0.062, 0.7257, 0.3056], ["H", "2i", 0.1974, 0.7508, 0.6931], ["H", "2i", 0.2494, 0.2087, 0.4493], ["H", "2i", 0.2722, 0.4803, 0.3224], ["H", "2i", 0.2976, 0.7415, 0.9934], ["H", "2i", 0.3085, 0.5243, 0.6928], ["H", "2i", 0.3244, 0.1566, 0.2391], ["H", "2i", 0.3358, 0.5108, 0.5413], ["H", "2i", 0.3618, 0.8708, 0.5055], ["H", "2i", 0.3767, 0.8607, 0.2583], ["H", "2i", 0.4453, 0.4336, 0.3859], ["H", "2i", 0.4303, 0.2143, 0.6532], ["H", "2i", 0.4613, 0.2277, 0.8212], ["H", "2i", 0.461, 0.3993, 0.0972], ["Pt", "1a", 0, 0, 0], ["C", "2i", 0.0061, 0.4713, 0.1518], ["C", "2i", 0.0013, 0.7101, 0.4001], ["C", "2i", 0.0733, 0.9869, 0.6793], ["C", "2i", 0.1262, 0.5349, 0.0686], ["C", "2i", 0.1305, 0.5424, 0.9221], ["C", "2i", 0.2135, 0.1069, 0.5173], ["C", "2i", 0.2688, 0.9433, 0.5454], ["C", "2i", 0.3505, 0.9654, 0.8925], ["C", "2i", 0.4316, 0.1514, 0.1882], ["C", "2i", 0.4985, 0.1538, 0.7542], ["C", "2i", 0.4975, 0.2701, 0.1172], ["O", "2i", 0.0166, 0.4345, 0.2797], ["O", "2i", 0.2249, 0.5801, 0.1228], ["O", "2i", 0.2487, 0.5629, 0.8599], ["O", "2i", 0.3393, 0.4245, 0.4092], ["O", "2i", 0.36, 0.5613, 0.6086], ["S", "2i", 0.0618, 0.0517, 0.2013], ["S", "2i", 0.2032, 0.1153, 0.92]], "relaxed_in": "r²SCAN+rVV10", "before_relaxation": {"source": "a measured one from the Crystallography Open Database", "space_group": "P-1", "cell": {"a": 8.933, "b": 9.117, "c": 10.324, "alpha": 73.12, "beta": 89.96, "gamma": 74.79}, "sites": [["N", "2i", 0.0796, 0.1224, 0.6011], ["N", "2i", 0.1811, 0.869, 0.6575], ["N", "2i", 0.3672, 0.804, 0.941], ["N", "2i", 0.4694, 0.9863, 0.8249], ["H", "2i", 0.0346, 0.3312, 0.6434], ["H", "2i", 0.0484, 0.655, 0.4987], ["H", "2i", 0.1157, 0.7327, 0.3594], ["H", "2i", 0.1987, 0.7662, 0.698], ["H", "2i", 0.2347, 0.1734, 0.4542], ["H", "2i", 0.282, 0.45, 0.35], ["H", "2i", 0.3043, 0.7564, 0.9918], ["H", "2i", 0.322, 0.522, 0.681], ["H", "2i", 0.3392, 0.1772, 0.2194], ["H", "2i", 0.34, 0.509, 0.566], ["H", "2i", 0.3506, 0.881, 0.5189], ["H", "2i", 0.3969, 0.8694, 0.2563], ["H", "2i", 0.415, 0.429, 0.383], ["H", "2i", 0.4326, 0.1865, 0.6675], ["H", "2i", 0.4568, 0.2137, 0.8115], ["H", "2i", 0.4587, 0.3848, 0.0879], ["Pt", "1a", 0, 0, 0], ["C", "2i", 0.0077, 0.4738, 0.1482], ["C", "2i", 0.0207, 0.7205, 0.4038], ["C", "2i", 0.0684, 0.9835, 0.6855], ["C", "2i", 0.1244, 0.5368, 0.0666], ["C", "2i", 0.1268, 0.5449, 0.9224], ["C", "2i", 0.2015, 0.095, 0.5213], ["C", "2i", 0.2647, 0.936, 0.5566], ["C", "2i", 0.3465, 0.9621, 0.8962], ["C", "2i", 0.4334, 0.1602, 0.1762], ["C", "2i", 0.4924, 0.142, 0.7563], ["C", "2i", 0.4982, 0.2731, 0.1043], ["O", "2i", 0.019, 0.4405, 0.2735], ["O", "2i", 0.2241, 0.5801, 0.1204], ["O", "2i", 0.2407, 0.5707, 0.8597], ["O", "2i", 0.3365, 0.4114, 0.4123], ["O", "2i", 0.37, 0.545, 0.619], ["S", "2i", 0.0664, 0.051, 0.1973], ["S", "2i", 0.1975, 0.1143, 0.9172]]}}, "measured": ["The calculation began from the structure of COD 7202057 (Fisher et al., CrystEngComm, 2008, doi:10.1039/b803260b)."], "notes_on_the_results": {"notes": ["DFT reaches this structure both by itself and after a learned potential has taken the relaxation's first steps. No distortion of lower symmetry was looked for, except any that an order of spins or orbitals brings, so the crystal may be unstable against one.", "The strongest bonds, judged by their lengths, form separate PtC₁₆N₈H₂₄S₄, C₆O₆ and H₂O groups, and the shortest contact between those is H–O at 1.74 Å. That joins two of one kind of part, and not parts of different kinds. Between atoms other than H it is O–O at 2.70 Å.", "No moments survive from a start with parallel spins.", "The band gap is direct, at the zone-boundary point k = (0, 0.5, 0.5). Here k is in the reciprocal axes of the conventional cell.", "Its band edges weren't searched for again with spin–orbit coupling, so its gap with that may be too wide.", "In our tests on crystals of molecules, so narrow a gap in r²SCAN+rVV10 was typically 25 to 40% narrower than HSE06's."]}, "run_times": {"relaxation_and_ground_state": ["The learned potential PET-MAD, first guess at the structure, which DFT may not use (77 atoms): 64 s on 4 vCPUs (AMD EPYC).", "r²SCAN+rVV10 single point, 4 runs (77 atoms): from 13 s (12 k-points) to 89 s (72 k-points, spin-polarised) on 16 vCPUs (Intel Xeon), summing to 2.8 min.", "r²SCAN+rVV10 relaxation, 3 runs (77 atoms): from 29 s (72 k-points, 2 steps) to 77 s (12 k-points, 18 steps) on 16 vCPUs, summing to 2.7 min.", "r²SCAN+rVV10 single point with band energies, 3 runs (77 atoms, 18 k-points): from 32 s (bands at 30 k-points) to 75 s (bands at 70 k-points) on 16 vCPUs (Intel Xeon), summing to 2.4 min.", "r²SCAN+rVV10+SOC single point with band energies (77 atoms, 12 k-points, bands at 11 k-points): 37 s on 16 vCPUs (Intel Xeon).", "Together these used 2.4 vCPU-hours."]}}